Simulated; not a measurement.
{"formula": "Ni3Sn4", "space_group": "C2/m", "property": "dilute substitutional solute", "of": {"solute": "Zn"}, "method": {"name": "r²SCAN supercell, relaxed in a fixed cell and corrected for its strain", "program": "dft", "known_error": "In pure non-magnetic metals, plain r²SCAN missed 22 measured heats of solution by 0.13 eV on average and up to 0.5, 32 changes of volume by 0.6 Å³ and up to 3.8, with transition metals' the worst, and 18 bindings with a vacancy by 0.07 eV and up to 0.2, and all three heats at saturation were 0.3 to 0.7 eV too high; no compound was checked."}, "notes": ["One atom of Zn took the place of one of Ni or Sn in a supercell of 56 atoms that repeats every 9.6 Å, and the atoms were relaxed in the fixed cell. Each of four unlike sites was calculated.", "No site between the atoms was calculated. Each relaxation kept its starting symmetry, so a lower form with less would have been missed. Zero-point motion and the entropy of vibrations are left out.", "An element's sites are numbered in the order in which the structure lists them.", "The values leave out spin–orbit coupling.", "The remaining notes are on the crystal's structure and ground state.", "r²SCAN puts grey tin, the reference for Sn, about 0.1 eV per atom too far below white tin, the metal (against the real difference in Mehl et al., arXiv:2010.07168). So a metal's formation energy can be about 0.1 eV too high for each Sn atom, as our fit to measured intermetallics also finds, with a wide scatter. That changes its energy above the hull only where elemental Sn is a competing phase."], "values": {"replaces": "Ni", "site": ["Ni", "4i", 0.2154, 0, 0.3362], "heat_of_solution_from_its_element_eV": 0.29, "chemical_potential_of_the_replaced_atom_for_that_heat_from_its_element_eV": -0.42, "heat_of_solution_at_saturation_eV": 0.46, "change_of_volume_Å3_per_solute_atom": 7.7}, "structure": {"cell": {"a": 12.181, "b": 4.06, "c": 5.2, "beta": 105.09}, "sites": [["Ni", "2a", 0, 0, 0], ["Ni", "4i", 0.2154, 0, 0.3362], ["Sn", "4i", 0.1722, 0, 0.8126], ["Sn", "4i", 0.4274, 0, 0.6864]], "relaxed_in": "r²SCAN", "starting_structure": "a measured one from the Crystallography Open Database"}, "ground_state": {"method": "r²SCAN", "program": "dft", "energy_above_hull_meV_per_atom": 7, "magnetic_order": "none"}, "notes_on_the_results": {"notes": ["Its heat of solution on Ni2 is 0.29 eV, counted from hcp Zn (space group P6_3/mmc). That is for the growth of the host that favours the solute most, with a chemical potential, counted from the element at 0 K, of −0.42 eV for Ni, in equilibrium with elemental Sn. It would be 0.32 eV on Sn1, 0.45 eV on Ni1 and 0.46 eV on Sn2, in the growth that favours each. At saturation the heat on Ni2 is 0.46 eV, with chemical potentials, counted from the elements at 0 K, of −0.17 eV for Zn and −0.42 eV for Ni, in equilibrium with elemental Sn and solid Ni₂Zn₃Sn₂ (structure by analogy). That heat depends on how stable solid Ni₂Zn₃Sn₂ really is, for which only a predicted structure was used. The higher that is, the less dissolves.", "Relaxing moves the nearest atoms: 7 Sn by 0.11 Å outwards on average; 3 Ni by 0.09 Å inwards on average. By the cell's stress and the host's bulk modulus, each atom of Zn would swell the crystal by 7.7 Å³, or 44% of a mean atom's volume. For the fixed cell's strain, 0.01 eV has been taken off its energy there. No moment was put on the solute."]}, "run_times": {"this_property": ["Choice of a supercell: 3 s on 16 vCPUs (AMD EPYC).", "r²SCAN single point, 11 runs: from 24 s (7 atoms, 1,440 k-points) to 5.3 min (56 atoms, 180 k-points) on 16 vCPUs (AMD EPYC), summing to 23 min.", "r²SCAN relaxation in a fixed cell, 8 runs (56 atoms, 18 k-points): from 29 s to 73 s (both of those: 4 steps) on 16 vCPUs (AMD EPYC), summing to 7.8 min.", "Together these used 8.2 vCPU-hours.", "Its runs, timed or not, include those on the perfect crystal, but not any shared ones behind its elements' energies and its competing phases."]}}